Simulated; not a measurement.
{"formula": "MnPd12Ag3", "space_group": "P4/mmm", "property": "vacancy", "of": {"defect": "Pd vacancy", "site": ["Pd", "1d", 0.5, 0.5, 0.5], "charge": 0}, "method": {"name": "r²SCAN supercell, relaxed in a fixed cell", "program": "dft", "known_error": "In 25 pure metals the vacancy's energy was 0.3 eV from the measured one on average and up to 1.1 eV off; no alloy or metallic compound was checked, and of magnetic compounds only two oxides, whose O vacancies were 0.3 and 0.9 eV too high."}, "notes": ["It is in a ferromagnetic supercell of 80 atoms that repeats every 8.8 Å.", "In the compound the chemical potential of Pd is at most its element's, and wherever it is lower, the vacancy costs less by as much.", "An element's sites are numbered in the order in which the structure lists them.", "The remaining notes are on the crystal's structure and ground state.", "r²SCAN can give a metal moments that are too large, or that the real one lacks, and can choose the wrong order."], "caution": "The crystal's structure or ground state is in some doubt; see the notes after the results.", "structure": {"cell": {"a": 3.941, "c": 15.759}, "sites": [["Mn", "1a", 0, 0, 0], ["Pd", "1c", 0.5, 0.5, 0], ["Pd", "1d", 0.5, 0.5, 0.5], ["Pd", "2h", 0.5, 0.5, 0.2475], ["Pd", "4i", 0, 0.5, 0.121], ["Pd", "4i", 0, 0.5, 0.3741], ["Ag", "1b", 0, 0, 0.5], ["Ag", "2g", 0, 0, 0.2481]], "relaxed_in": "r²SCAN", "starting_structure": "a calculated one from the Alexandria database"}, "values": {"formation_energy_with_its_atom_put_in_its_element_eV": 1.12, "the_same_with_no_atom_moved_eV": 1.21, "element_as": "fcc Pd (space group Fm-3m, ferromagnetic in r²SCAN, unlike the real metal; the moments lower that metal by about 10 meV per Pd atom)", "change_of_net_moment_muB": -0.8}, "ground_state": {"method": "r²SCAN", "program": "dft", "energy_above_hull_meV_per_atom": 12, "magnetic_order": "ferromagnetic", "kind_of_order_is_decided_in_this_method": false}, "notes_on_the_results": {"notes": ["Of the sites that DFT relaxed, the cheapest is Pd2.", "Relaxing moves the nearest atoms: 4 Ag by 0.09 Å inwards; 8 Pd by 0.02 Å inwards.", "A learned potential (PET-OMat) gave DFT its first guesses, and found no other low minimum by pushing the atoms around this vacancy. Also relaxed: Pd5, 0.05 eV higher (its largest move is Ag's 0.08 Å); Pd3, 0.09 eV higher (its largest move is Ag's 0.09 Å); Pd4, 0.20 eV higher (its largest move is Ag's 0.07 Å); Pd1, 0.30 eV higher. Part of that comparison is only on the relaxation's coarser k-points.", "The remaining notes are on the crystal's structure and ground state.", "The magnetic order is undecided, since the lowest states are too close to rank with confidence."]}, "run_times": {"this_property": ["The learned potential PET-OMat, relaxations of a supercell with a vacancy (79 atoms, 5 defect positions): 44 s on 16 vCPUs (Intel Xeon).", "r²SCAN relaxation in a fixed cell, 6 runs (18 k-points, spin-polarised): from 2.2 min to 7.2 min (both of those: 79 atoms, 3 steps) on 16 vCPUs (AMD EPYC), summing to 26 min.", "r²SCAN single point, 7 runs (spin-polarised): from 2.2 min (79 atoms, 18 k-points) to 14 min (79 atoms, 120 k-points) on 16 vCPUs, summing to 38 min.", "r²SCAN single point (16 atoms, 90 k-points, spin-polarised): 52 s on 4 vCPUs (AMD EPYC).", "r²SCAN single point, 2 runs (79 atoms, 120 k-points, spin-polarised): 10 to 15 min each on 32 vCPUs.", "Together these used 31 vCPU-hours.", "Its runs, timed or not, include those on the perfect crystal, but not any shared ones behind its element's energy."]}}